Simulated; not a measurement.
{"formula": "LaSbO4", "space_group": "P2_1/c", "property": "point defect", "of": {"defect": "Si on Sb's site"}, "method": {"name": "HSE06 supercell at one k-point, with the atoms held where r²SCAN left them after a search in PBEsol, and corrected for its size", "program": "VASP 6.6.1, with our DFT code for the band gap and the permittivities, and pydefect 0.10.1 for the correction", "known_error": "Only two deep acceptors' levels were checked, which were 0.06 and 0.13 eV deeper than measured."}, "notes": ["Charges from +3 to −1 were calculated, in a supercell of 96 atoms whose images lie 10.8 Å apart. There, at one mean-value k-point, away from Γ, VASP relaxed 16 defect structures with PBEsol, and then, with r²SCAN, the best at each charge that the defect held. A relaxation stops, often at its first step in the second functional, once it is predicted to gain under 4 meV more in the first or 8 meV in the second, and that gain is counted. One that runs out of steps may have up to 50 meV left. The size correction (after Kumagai and Oba) uses a static permittivity of 12.4 to 18.3 by axis.", "VASP then ran HSE06 on four of the defect's structures and on the perfect cell, with the atoms held. Those are the states that were stable in r²SCAN or might become so, and the hybrid hasn't tested any other charge. The valence-band top is the perfect cell's highest level, moved by r²SCAN's step from its k-point to the true top, and the gap of 5.0 eV is HSE06's by our DFT code. These values leave out spin–orbit coupling, which hardly changes the ground state's gap.", "This Si has no valence electron left to give once the defect's charge is −1, so at +1 the further holes are on the host's atoms. Only the nearest neighbours are listed, so longer bonds may be left out.", "The remaining notes are on the crystal's structure and ground state.", "The gap in r²SCAN is typically 20 to 30% too narrow, by our tests."], "caution": "Some of these results are doubtful; see the notes after them.", "structure": {"cell": {"a": 5.421, "b": 5.095, "c": 13.672, "beta": 109.52}, "sites": [["La", "4e", 0.1553, 0.1994, 0.1638], ["Sb", "4e", 0.4189, 0.2485, 0.4306], ["O", "4e", 0.0877, 0.1244, 0.333], ["O", "4e", 0.2563, 0.5638, 0.4722], ["O", "4e", 0.3632, 0.0714, 0.5552], ["O", "4e", 0.4948, 0.1045, 0.8136]], "relaxed_in": "r²SCAN", "starting_structure": "a calculated one from the Materials Project"}, "values": {"host_band_gap_eV": 4.96, "stable_charges": [1, -1], "further_charges_may_be_stable": true, "transition_levels": [{"charges": "+1/-1", "above_valence_band_eV": 1.67, "below_conduction_band_eV": 3.29}]}, "ground_state": {"method": "r²SCAN", "program": "our DFT code", "energy_above_hull_meV_per_atom": 0, "magnetic_order": "none"}, "notes_on_the_results": {"notes": ["A charge of +2 isn't counted, since in r²SCAN the last carrier at +2 lies on the host, and is repelled by the defect.", "As the Fermi level rises through the gap, the defect's charge seems to go from +2 to +1, then −1. (+2/+1) isn't settled, and came out 0.20 eV above the valence-band top and 4.76 eV below the conduction-band bottom. (+1/−1) lies 1.67 eV above the valence-band top and 3.29 eV below the conduction-band bottom. It takes more than one electron at once (negative U), and there the charge 0 lies 0.16 eV higher.", "Counting from the valence-band top, the study from r²SCAN's energies, in the same gap, has (+2/+1) at 0.57 eV; (+1/0) at 1.56 eV; (0/−1) at 1.59 eV. Not all of that study's levels are settled.", "At a charge of −1, it has 6 O at 1.73 to 1.96 Å, where Sb had 6 O at 1.93 to 2.05 Å. At a charge of +1, it has 6 O at 1.73 to 1.87 Å, where Sb had 6 O at 1.93 to 2.05 Å, and lies 0.4 Å off the site, and two O have formed a bond of 1.53 Å. At a charge of +2, with one unpaired electron and 77% of the atoms' spin on two O, it has 6 O at 1.71 to 2.03 Å, where Sb had 6 O at 1.93 to 2.05 Å, and lies 0.5 Å off the site, and one O atom has moved 0.8 Å towards the defect's site, and two O have formed a bond of 1.45 Å.", "At a charge of +2, HSE06 leaves a force of 2.5 eV/Å, net of any in the perfect cell, on an atom, so that state might gain up to some tenths of an eV by relaxing.", "That near the valence-band top, and at so high a charge, (+2/+1) may not lie in the gap at all, given the error of the correction for the cell's size.", "HSE06 often makes so wide a gap too narrow, by a few tenths of an eV or, in the widest, by over 2 eV, so levels may lie further from one edge or both than is given, and one just inside the true gap may be missed.", "The remaining notes are on the crystal's structure and ground state.", "Only estimates put some other structures of this formula higher, so one may still be lower. They rest partly on a stored DFT result in ABINIT's r²SCAN, shifted by a fit to the scale of our DFT code's r²SCAN, and partly on a structure that a learned potential relaxed, and DFT didn't."]}, "run_times": {"this_property": ["Our DFT code, r²SCAN single point (24 atoms, 32 k-points): 17 s on 4 vCPUs (AMD EPYC).", "Our DFT code, HSE06 single point (24 atoms, 18 k-points): 1.7 min on 16 vCPUs (AMD EPYC).", "Our DFT code, r²SCAN single point with band energies (24 atoms, 60 k-points, bands at 4 k-points): 11 s on 16 vCPUs (AMD EPYC).", "Our DFT code, r²SCAN DFPT Γ-point phonons, permittivity and Born charges with their ground state (24 atoms, 32 k-points, further k-points of its own for the field's response): 80 s on 16 vCPUs (AMD EPYC).", "pydefect, finite-size charge corrections, 19 runs: 2 to 3 s each on 4 vCPUs (AMD EPYC), summing to 45 s.", "Its runs, timed or not, include those on the perfect crystal, and the semilocal search for the defect's structures."]}}